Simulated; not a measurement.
{"formula": "NdCrO4", "space_group": "I4_1/amd", "property": "refractive index and optical absorption", "method": {"name": "r²SCAN+U by independent particles, moved to HSE06's gap, without excitons, local fields, phonons or spin–orbit coupling", "program": "our DFT code", "known_error": "We have no test on magnets or with 4f electrons held in the core, and in our tests on 54 other crystals with direct gaps over 1.2 eV, it missed the refractive index measured below the gap by 3% on average."}, "notes": ["HSE06 can hold up moments and open a false gap in a compound that is really a metal, as many with one d electron or a mixed valence are.", "The onsets share the error of HSE06's gap. In our tests on 44 magnetic insulators of 3d metals, HSE06 missed the measured gap, mostly an edge of absorption, by 0.7 eV on average, and was usually too wide.", "Coordinates of k are in the reciprocal axes of the conventional cell.", "The remaining notes are on the crystal's structure and ground state.", "Nd is calculated as trivalent, with its 4f electrons held in the core, so their moment and levels are left out. Its PAW file is pslibrary's, regenerated with an added f projector that was set by agreement with VASP.", "r²SCAN+U can choose the wrong magnetic order, or give one to a crystal that really has none."], "caution": "Some of these results are doubtful; see the notes after them.", "values": {"refractive_index_at_long_wavelengths": 2.03, "electronic_permittivity": 4.11, "refractive_index_at_589_nm": 2.1, "refractive_index_at_589_nm_by_polarisation": {"across c": 2.06, "along c": 2.18}, "birefringence_at_long_wavelengths": 0.138, "birefringence_at_589_nm": 0.123, "abbe_number": null, "onset_of_direct_absorption_at_1_per_μm_eV": 2.34, "onset_above_band_gap_eV": 0.13, "onset_of_direct_absorption_at_10_per_μm_eV": 4.25, "direct_absorption_at_589_nm_per_μm": 0, "efficiency_of_an_ideal_solar_cell_0.5_μm_thick_by_direct_absorption_percent": 7.5}, "structure": {"origin_choice": 2, "cell": {"a": 7.327, "c": 6.408}, "sites": [["Nd", "4a", 0, 0.75, 0.125], ["Cr", "4b", 0, 0.25, 0.375], ["O", "16h", 0, 0.073, 0.2041]], "relaxed_in": "r²SCAN+U (U = 1 eV on Cr)", "starting_structure": "a measured one from the Crystallography Open Database"}, "ground_state": {"method": "r²SCAN+U", "program": "our DFT code", "energy_above_hull_meV_per_atom": 0, "magnetic_order_without_4f_moments": "antiferromagnetic"}, "notes_on_the_results": {"notes": ["Every transition is moved up by 1.75 eV, which makes the least direct gap 2.21 eV, as in HSE06. That is also its band gap. The spectrum's run in our DFT code moved the transitions up by 1.58 eV, and our own script moved them from there to HSE06's direct gap, keeping their dipoles and finding the change in ε₁ by the Kramers–Kronig relation.", "The transition across r²SCAN+U's least direct gap, at the zone-boundary point k = (1, 0, 0), is forbidden or nearly so: its Kane energy 2|p|²/m is under 0.01 eV. No transition at that point up to 3.0 eV higher has a mean Kane energy of 1 eV.", "Some polarisation reaches 1 per μm at 2.29 eV, and at 2.48 eV all of them do, a spread of 0.19 eV. By axis, it is first reached at 2.29 eV across c and 2.48 eV along c.", "Up to 9 eV, the mean ε₂, smoothed, has 6 peaks, of which the lowest in energy and the most prominent are 0.24 at 2.5 eV, 2.1 at 4.8 eV, 6.0 at 7.2 eV and 6.2 at 8.1 eV.", "The mean index rises by 0.0171 from 656 to 486 nm, for an Abbe number of 64.6, which doesn't count, since the crystal absorbs at or near those wavelengths.", "The mean indices, the absorption, its onsets and the efficiency are from n and k averaged over the three principal polarisations, whose permittivities are the eigenvalues of the complex tensor. The electronic permittivity is the mean of those eigenvalues in the static limit, and so needn't be the mean index squared.", "Sunlight (AM1.5G) offers 10.5 mA/cm² above the band gap of 2.21 eV, of which a film 500 nm thick on a mirror, with no reflection at its front, absorbs 4.3. With only the radiative loss of a perfect absorber with that gap, a film's efficiency would be 7.5%. That is as uncertain as the absorption near the edge.", "The shift exceeds the gap that it corrects, so the strength of the absorption near the edge is uncertain. Where that absorption is strong, the index is uncertain too, even at long wavelengths. In a magnet one shift for all transitions is crude, and those within an ion's own shell, which colour many such crystals, are missing. The 4f electrons of Nd are held in the core, so every transition from or to them is missing, and the real crystal can absorb light below these onsets.", "The remaining notes are on the crystal's structure and ground state.", "In our tests on oxides of tetravalent or pentavalent Cr, so narrow a gap in r²SCAN with a U was typically a quarter of HSE06's. So it may be several times too narrow, though the only one that we could set against measurement was too wide."]}, "run_times": {"this_property": ["Our DFT code, HSE06 single point with band energies, 2 runs (12 atoms, 45 k-points, bands at 5 k-points, spin-polarised): 11 to 14 min each on 16 vCPUs (Intel Xeon).", "Our DFT code, PBEsol+U single point, 2 runs (12 atoms, 3×3×3 k-mesh, spin-polarised): 7 to 21 s each on 16 vCPUs (Intel Xeon).", "Our DFT code, PBEsol+U search for the lowest filling of the orbitals (12 atoms, 3×3×3 k-mesh, spin-polarised, light settings): 39 s on 16 vCPUs (Intel Xeon).", "Our DFT code, r²SCAN+U single point with independent-particle optics, 2 runs (12 atoms, 6×6×6 k-mesh, spin-polarised): 52 s (1 k-point for the optics, 35 empty bands) and 5.9 min (58 empty bands) on 4 vCPUs (AMD EPYC).", "Together these used 7.2 vCPU-hours.", "Of these, the runs added for a hybrid functional (methods run: HSE06, PBEsol+U) used 6.7 vCPU-hours.", "Of these, the runs added for an absorption spectrum (methods run: r²SCAN+U) used 27 vCPU-minutes.", "A calculation may also rest on runs that weren't added for it."]}}